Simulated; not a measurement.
{"formula": "AuZn2Sn4", "space_group": "R-3m", "property": "plasma frequency and Fermi velocity", "method": {"name": "r²SCAN", "program": "The DFT code and BoltzTraP2 26.3.1", "known_error": "In our tests on 28 metals, its plasma frequencies missed the measured ones by 13% in the median and were mostly too high, most of all in the magnets Fe and FeSn, at 1.7 and 2.6 times the measured."}, "notes": ["BoltzTraP2 interpolated the bands from 1008 irreducible k-points. The sums over the Fermi surface are at 300 K, without spin–orbit coupling. The plasma frequency is Drude's, unscreened. All electrons are taken to have one mean free path λ, which isn't calculated. Correlations that make electrons heavier are left out.", "The remaining notes are on the crystal's structure and ground state.", "r²SCAN puts grey tin, the reference for Sn, about 0.1 eV per atom too far below white tin, the metal (against the real difference in Mehl et al., arXiv:2010.07168). So a metal's formation energy can be about 0.1 eV too high for each Sn atom, as our fit to measured intermetallics also finds, with a wide scatter. That changes its energy above the hull only where elemental Sn is a competing phase."], "structure": {"cell": {"a": 4.526, "c": 27.798}, "sites": [["Au", "3a", 0, 0, 0], ["Zn", "6c", 0, 0, 0.0948], ["Sn", "6c", 0, 0, 0.1981], ["Sn", "6c", 0, 0, 0.3759]], "relaxed_in": "r²SCAN", "starting_structure": "a calculated one from the Alexandria database"}, "values": {"plasma_frequency_eV": 5.33, "rms_fermi_velocity_1e5_m_per_s": 9.42, "resistivity_times_mean_free_path_1e-16_ohm_m2": 17.4, "lowest_plasma_frequency_eV": 4.78, "highest_plasma_frequency_eV": 5.58, "resistivity_times_mean_free_path_along_best_axis_1e-16_ohm_m2": 16.0, "resistivity_times_mean_free_path_along_worst_axis_1e-16_ohm_m2": 21.0}, "ground_state": {"method": "r²SCAN", "program": "dft", "energy_above_hull_meV_per_atom": 121, "magnetic_order": "none"}, "notes_on_the_results": {"notes": ["The plasma frequency is 5.58 eV in the ab plane and 4.78 along c, with a root mean square of 5.33. On their own k-mesh, these sums have 0.29 states per eV and atom at the Fermi level.", "The resistivity times λ is 16.0 × 10⁻¹⁶ Ω m² in the ab plane and 21.0 along c, with a harmonic mean of 17.4."]}, "run_times": {"this_property": ["r²SCAN single point with band energies, 2 runs (7 atoms, 338 k-points): 24 s (bands at 50 k-points) and 37 s (bands at 144 k-points) on 4 vCPUs (Intel Xeon).", "r²SCAN single point with band energies, 5 runs (7 atoms, 338 k-points): from 14 s (bands at 319 k-points) to 27 s (bands at 1,008 k-points) on 16 vCPUs (Intel Xeon), summing to 93 s.", "BoltzTraP2, band interpolation and Boltzmann transport, 4 runs (7 atoms): from 10 s (5 bands, 50 irreducible k-points) to 13 s (6 bands, 1,008 irreducible k-points) on 4 vCPUs (AMD EPYC), summing to 47 s.", "Together these used 32 vCPU-minutes."]}}